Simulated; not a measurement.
{"material": "amorphous Sc₂O₃ on monolayer MoTe₂", "family": "amorphous insulators on monolayer channels", "design": {"channel": "MoTe2", "host": "Sc", "guest": null, "share": 0.3, "nitrogen": 0}, "what": "one periodic stack of amorphous Sc₂O₃ and monolayer MoTe₂, with two interfaces", "formula": "Mo12Sc58H8O91Te24", "method": "A stack is periodic, with one perfect trigonal prismatic sheet of 12 formula units between the two faces of a film of the insulator. The film was melted and quenched alone by the learned potential PET-MAD, with every mass set to 25 u, and four hydrogens on each face, which extra anions balance (two H₂O in an oxide). Restraints kept it within 21 Å, the anions apart, and each hydrogen on an anion near its face. That potential, with D3's dispersion, laid the sheet on the film and set the stack's height. Then r²SCAN+rVV10 relaxed its atoms for up to about eight steps at Γ, and r²SCAN at one other k-point lined up the sheet and the film's middle by the potentials at their atoms. The insulator's edges are medians over 6 cells of the glass alone, which PET-MAD quenched and r²SCAN relaxed. They are from PBE0 with 1/ε∞ of exact exchange, in one snapshot of PET-MAD's zero-point and 300 K vibrations. The sheet is cut from the 2H crystal, as r²SCAN+rVV10 relaxes that. Its edges are the free sheet's in HSE06, each moved as spin–orbit coupling moves r²SCAN's. The code is our DFT code, but for the crystal, the spin–orbit shifts and the glass's ε∞, which are VASP's.", "check_against_measurements": {"summary": "This method failed its check, against 20 barriers for holes by photoemission on MoS₂ and WS₂ of one or more layers. A change of insulator was 1.31 eV off (root mean square), where 0.5 was allowed and predicting no change gives 1.28. The values were 1.0 eV off, and the worst, one each of TiO₂ and ZnO, 2.5 eV. Three changes of channel on silica were 0.95 eV off, against 0.57. Six conduction edges by internal photoemission were from 0.4 eV too low to 1.4 eV too high. These figures are from before hydrogen was tethered to the anions in the melt. The channel's gap, which the barrier for electrons subtracts, is unchecked, as are the density, the permittivity and the bonds.", "properties": {}}, "caveats": ["The barriers rest on the dipoles of the film's faces, which the potential and the assumed amount of hydrogen set, and the standard errors leave that out. The potential feels no long-range field, and nothing keeps a film unpolarised. So a stack's barriers are for the film's middle, between faces whose own can differ by 2 eV. An insulator that is grown on a sheet may meet it quite differently, and its screening of the sheet's gap isn't included.", "A stack has a gap if r²SCAN gives it over 0.3 eV at its one k-point. The others are averaged in, and the mean is unsound if they are the majority.", "By our own rule, a cell is partly crystallised if its cations' strongest Bragg peak is over half a perfect crystal's. Glassy ones have 0.15 to 0.4 of it, and some lie between.", "The hybrid's gaps of these glasses can miss those of real films by about 2 eV either way. Silica's is 9.9 eV against a measured 8.9 (Afanas'ev and Stesmans, 2000).", "The quick quench leaves defects in some films, such as molecules of water, or silicon with under four anions."], "this_stack": {"electron_barrier_ev": 2.09, "hole_barrier_ev": 2.314, "r2scan_gap_at_one_k_point_ev": 1.511}, "mean_of_all_stacks": {"electron_barrier_ev": 2.34, "hole_barrier_ev": 2.064, "percent_with_a_gap": 100.0}, "partly_crystallised": false, "strongest_bragg_peak_of_the_cations": 0.198, "closest_pair_across_without_hydrogen": {"atoms": "Te–O", "angstrom": 3.09}, "hydrogens_on_no_anion": 0, "oxygens_with_two_or_more_hydrogens": 0, "quench_ps": 14.4, "structure_from_learned_potential": {"lattice_angstrom": [[12.271, 0.0, 0.0], [-6.135, 10.627, 0.0], [0.0, 0.0, 23.252]], "sites_fractional": [["Mo", 0.211, 0.6741, 0.087], ["Te", 0.8794, 0.3422, 0.0114], ["Te", 0.8775, 0.3399, 0.1645], ["Mo", 0.3781, 0.0061, 0.0852], ["Te", 0.044, 0.6728, 0.0095], ["Te", 0.0455, 0.6757, 0.165], ["Mo", 0.21, 0.1731, 0.0847], ["Te", 0.8766, 0.8391, 0.0086], ["Te", 0.8775, 0.8415, 0.164], ["Mo", 0.3779, 0.5081, 0.0853], ["Te", 0.0435, 0.1743, 0.0078], ["Te", 0.0418, 0.172, 0.1618], ["Mo", 0.5437, 0.8401, 0.0858], ["Te", 0.2105, 0.5072, 0.0092], ["Te", 0.2126, 0.5078, 0.164], ["Mo", 0.5416, 0.3383, 0.0858], ["Te", 0.2098, 0.0044, 0.0078], ["Te", 0.2114, 0.0064, 0.1616], ["Mo", 0.7109, 0.6753, 0.0871], ["Te", 0.3768, 0.34, 0.0075], ["Te", 0.3767, 0.3416, 0.1612], ["Mo", 0.8769, 0.0064, 0.0849], ["Te", 0.5452, 0.6738, 0.0088], ["Te", 0.543, 0.6743, 0.1637], ["Mo", 0.7097, 0.1752, 0.0865], ["Te", 0.377, 0.8382, 0.0086], ["Te", 0.3789, 0.8414, 0.1636], ["Mo", 0.8797, 0.5083, 0.0882], ["Te", 0.5433, 0.173, 0.0082], ["Te", 0.5418, 0.1729, 0.1638], ["Mo", 0.0431, 0.8392, 0.0862], ["Te", 0.7121, 0.5069, 0.012], ["Te", 0.7077, 0.505, 0.1631], ["Mo", 0.0452, 0.3412, 0.087], ["Te", 0.7095, 0.0081, 0.0084], ["Te", 0.7108, 0.0081, 0.1615], ["O", 0.8717, 0.093, 0.4042], ["O", 0.2451, 0.5934, 0.6461], ["Sc", 0.2055, 0.0344, 0.715], ["O", 0.8079, 0.0912, 0.6503], ["O", 0.7488, 0.8768, 0.4666], ["Sc", 0.2674, 0.0674, 0.3151], ["O", 0.9276, 0.4569, 0.5826], ["Sc", 0.8391, 0.1341, 0.7408], ["O", 0.4824, 0.3646, 0.6458], ["Sc", 0.6466, 0.714, 0.5949], ["O", 0.9231, 0.3149, 0.6914], ["Sc", 0.5347, 0.1031, 0.7763], ["Sc", 0.6076, 0.9712, 0.639], ["O", 0.3232, 0.2224, 0.7346], ["Sc", 0.8935, 0.5615, 0.4073], ["O", 0.0107, 0.1464, 0.7286], ["O", 0.2964, 0.305, 0.5505], ["Sc", 0.2992, 0.311, 0.6689], ["Sc", 0.2266, 0.1092, 0.5645], ["O", 0.2795, 0.0999, 0.4814], ["O", 0.1959, 0.2786, 0.8367], ["O", 0.4087, 0.0525, 0.3503], ["O", 0.7523, 0.2857, 0.8937], ["O", 0.1927, 0.6008, 0.3919], ["Sc", 0.5869, 0.5688, 0.7996], ["O", 0.2068, 0.8333, 0.4336], ["Sc", 0.441, 0.6237, 0.6981], ["O", 0.4713, 0.3244, 0.3254], ["Sc", 0.041, 0.1099, 0.3789], ["Sc", 0.6728, 0.3547, 0.8336], ["O", 0.56, 0.8249, 0.876], ["O", 0.237, 0.1656, 0.3766], ["O", 0.0399, 0.5645, 0.7015], ["Sc", 0.565, 0.2347, 0.354], ["O", 0.658, 0.9098, 0.2995], ["O", 0.7698, 0.6426, 0.2954], ["Sc", 0.109, 0.5926, 0.8128], ["Sc", 0.9754, 0.8664, 0.6032], ["Sc", 0.8508, 0.4181, 0.7225], ["Sc", 0.7482, 0.9124, 0.376], ["O", 0.4468, 0.9708, 0.5033], ["Sc", 0.3435, 0.241, 0.8175], ["O", 0.7055, 0.5264, 0.8697], ["Sc", 0.5077, 0.4365, 0.5619], ["O", 0.214, 0.8631, 0.6714], ["O", 0.529, 0.1925, 0.4381], ["O", 0.4318, 0.4264, 0.8323], ["O", 0.942, 0.2448, 0.5471], ["Sc", 0.5756, 0.8872, 0.485], ["O", 0.0033, 0.0463, 0.5666], ["O", 0.7075, 0.0744, 0.4842], ["Sc", 0.2054, 0.8947, 0.8217], ["O", 0.3489, 0.8179, 0.3098], ["O", 0.8835, 0.4754, 0.8076], ["O", 0.6561, 0.4558, 0.7681], ["O", 0.4028, 0.6953, 0.4902], ["O", 0.5678, 0.8886, 0.3994], ["Sc", 0.9474, 0.7915, 0.3304], ["O", 0.2961, 0.4466, 0.7227], ["O", 0.5366, 0.0678, 0.6931], ["Sc", 0.0004, 0.1314, 0.6416], ["O", 0.499, 0.2148, 0.831], ["Sc", 0.8543, 0.5857, 0.5575], ["O", 0.0969, 0.4335, 0.7843], ["O", 0.1191, 0.2897, 0.3401], ["Sc", 0.0563, 0.8664, 0.4727], ["O", 0.912, 0.9376, 0.3376], ["O", 0.4797, 0.4093, 0.4714], ["O", 0.7614, 0.7315, 0.8025], ["Sc", 0.3029, 0.3378, 0.3255], ["Sc", 0.3618, 0.0178, 0.4415], ["Sc", 0.7869, 0.1981, 0.4125], ["O", 0.1731, 0.1241, 0.6478], ["O", 0.847, 0.6307, 0.717], ["O", 0.2374, 0.1882, 0.264], ["O", 0.7671, 0.5484, 0.4802], ["Sc", 0.8125, 0.8085, 0.72], ["O", 0.113, 0.2434, 0.4622], ["O", 0.3658, 0.0935, 0.6038], ["Sc", 0.385, 0.7068, 0.5813], ["O", 0.009, 0.8893, 0.699], ["Sc", 0.9049, 0.0523, 0.4929], ["O", 0.261, 0.7557, 0.7797], ["O", 0.0128, 0.9942, 0.4505], ["O", 0.1386, 0.9182, 0.5547], ["Sc", 0.1247, 0.437, 0.6977], ["O", 0.9071, 0.1689, 0.826], ["Sc", 0.7562, 0.7102, 0.4658], ["Sc", 0.6041, 0.5149, 0.3372], ["O", 0.2828, 0.8659, 0.8861], ["O", 0.1348, 0.8956, 0.3203], ["Sc", 0.8494, 0.6291, 0.8049], ["O", 0.6202, 0.6442, 0.3971], ["O", 0.5182, 0.815, 0.7026], ["O", 0.003, 0.5917, 0.4797], ["O", 0.7153, 0.3618, 0.6639], ["O", 0.9902, 0.698, 0.6165], ["O", 0.1554, 0.0373, 0.8071], ["O", 0.807, 0.8356, 0.6346], ["O", 0.3354, 0.002, 0.7609], ["O", 0.2649, 0.6002, 0.859], ["Sc", 0.2962, 0.2672, 0.4547], ["O", 0.8954, 0.7696, 0.5291], ["Sc", 0.6046, 0.1496, 0.5128], ["Sc", 0.6292, 0.3768, 0.4654], ["O", 0.5088, 0.9361, 0.7975], ["O", 0.3217, 0.4323, 0.4062], ["Sc", 0.0496, 0.1314, 0.8099], ["Sc", 0.5172, 0.9472, 0.3313], ["Sc", 0.1367, 0.3277, 0.5416], ["Sc", 0.8341, 0.2601, 0.6127], ["Sc", 0.294, 0.9079, 0.5869], ["Sc", 0.6623, 0.499, 0.681], ["O", 0.5948, 0.6308, 0.5159], ["O", 0.6973, 0.4269, 0.3785], ["Sc", 0.9071, 0.3263, 0.8422], ["Sc", 0.3748, 0.7875, 0.8543], ["O", 0.911, 0.7427, 0.4136], ["O", 0.6483, 0.1443, 0.5949], ["O", 0.4592, 0.5924, 0.612], ["O", 0.9941, 0.6446, 0.3381], ["Sc", 0.2089, 0.6662, 0.4716], ["Sc", 0.3713, 0.874, 0.7136], ["O", 0.471, 0.6454, 0.7878], ["Sc", 0.0366, 0.7346, 0.7048], ["O", 0.6953, 0.5645, 0.5982], ["Sc", 0.0931, 0.6062, 0.613], ["O", 0.0391, 0.7357, 0.7995], ["O", 0.4153, 0.8688, 0.6237], ["O", 0.9512, 0.3639, 0.413], ["Sc", 0.4673, 0.5778, 0.4499], ["O", 0.5902, 0.8446, 0.5739], ["O", 0.026, 0.4824, 0.8904], ["Sc", 0.5423, 0.2201, 0.6312], ["O", 0.4484, 0.5161, 0.2962], ["Sc", 0.1358, 0.4109, 0.4037], ["Sc", 0.9505, 0.4078, 0.4987], ["Sc", 0.1877, 0.7497, 0.3489], ["O", 0.1468, 0.4752, 0.5006], ["O", 0.6677, 0.1506, 0.3457], ["O", 0.7681, 0.9423, 0.7504], ["Sc", 0.2894, 0.4696, 0.815], ["O", 0.1312, 0.3173, 0.6326], ["Sc", 0.6, 0.8394, 0.7858], ["O", 0.2246, 0.723, 0.5564], ["O", 0.7365, 0.2407, 0.7769], ["O", 0.573, 0.308, 0.5494], ["O", 0.6167, 0.6347, 0.7057], ["O", 0.7608, 0.3111, 0.4795], ["H", 0.4421, 0.5913, 0.2974], ["H", 0.797, 0.5971, 0.2709], ["H", 0.1567, 0.1644, 0.2471], ["H", 0.7076, 0.9393, 0.2649], ["H", 0.5716, 0.768, 0.9004], ["H", 0.7139, 0.5462, 0.9102], ["H", 0.6997, 0.2004, 0.9066], ["H", 0.1035, 0.4942, 0.907]]}, "structure_after_r2scan": {"lattice_angstrom": [[12.271, 0.0, 0.0], [-6.135, 10.627, 0.0], [0.0, 0.0, 23.252]], "sites_fractional": [["Mo", 0.249, 0.6477, 0.084], ["Te", 0.9148, 0.3145, 0.0053], ["Te", 0.9151, 0.3139, 0.1615], ["Mo", 0.4102, 0.9763, 0.0843], ["Te", 0.0824, 0.6508, 0.0075], ["Te", 0.0821, 0.6485, 0.1615], ["Mo", 0.2509, 0.1499, 0.083], ["Te", 0.9151, 0.8115, 0.0044], ["Te", 0.9129, 0.8149, 0.1614], ["Mo", 0.4141, 0.4793, 0.0822], ["Te", 0.0809, 0.1471, 0.0053], ["Te", 0.0755, 0.1444, 0.1555], ["Mo", 0.5787, 0.8146, 0.0818], ["Te", 0.2478, 0.4815, 0.0052], ["Te", 0.248, 0.4789, 0.1606], ["Mo", 0.5798, 0.3142, 0.0828], ["Te", 0.2467, 0.9812, 0.0063], ["Te", 0.2483, 0.9839, 0.162], ["Mo", 0.7495, 0.6491, 0.0833], ["Te", 0.415, 0.3141, 0.0041], ["Te", 0.4166, 0.3163, 0.1604], ["Mo", 0.9102, 0.9753, 0.0807], ["Te", 0.5815, 0.6476, 0.0054], ["Te", 0.5804, 0.6481, 0.1595], ["Mo", 0.7497, 0.1489, 0.0828], ["Te", 0.4104, 0.8126, 0.0056], ["Te", 0.4149, 0.8127, 0.1619], ["Mo", 0.9162, 0.4799, 0.0838], ["Te", 0.5765, 0.143, 0.0077], ["Te", 0.5805, 0.1466, 0.1602], ["Mo", 0.0806, 0.8169, 0.0847], ["Te", 0.7501, 0.4807, 0.0076], ["Te", 0.7478, 0.4803, 0.1601], ["Mo", 0.0799, 0.3159, 0.0822], ["Te", 0.7458, 0.9812, 0.0039], ["Te", 0.7475, 0.9799, 0.1578], ["O", 0.8671, 0.0978, 0.4054], ["O", 0.2464, 0.6098, 0.6519], ["Sc", 0.1882, 0.0578, 0.7223], ["O", 0.8035, 0.1007, 0.6511], ["O", 0.7447, 0.8824, 0.4665], ["Sc", 0.2634, 0.0732, 0.3152], ["O", 0.9288, 0.4708, 0.5853], ["Sc", 0.8304, 0.1421, 0.7418], ["O", 0.4723, 0.3682, 0.6473], ["Sc", 0.6374, 0.715, 0.5978], ["O", 0.9126, 0.3209, 0.6938], ["Sc", 0.5183, 0.1057, 0.7747], ["Sc", 0.6013, 0.9781, 0.6396], ["O", 0.3092, 0.2406, 0.7395], ["Sc", 0.8866, 0.563, 0.4074], ["O", 0.0036, 0.1504, 0.7312], ["O", 0.2875, 0.3105, 0.5513], ["Sc", 0.2912, 0.3242, 0.6693], ["Sc", 0.2174, 0.1127, 0.5666], ["O", 0.278, 0.1093, 0.4843], ["O", 0.1839, 0.2901, 0.841], ["O", 0.4047, 0.0601, 0.3509], ["O", 0.7432, 0.2994, 0.8956], ["O", 0.1859, 0.6049, 0.3908], ["Sc", 0.5733, 0.5755, 0.8002], ["O", 0.2007, 0.8383, 0.4337], ["Sc", 0.4247, 0.6295, 0.6976], ["O", 0.4662, 0.3294, 0.3277], ["Sc", 0.0353, 0.1125, 0.3791], ["Sc", 0.6583, 0.3579, 0.8329], ["O", 0.5499, 0.8296, 0.8743], ["O", 0.2315, 0.1687, 0.378], ["O", 0.0303, 0.5712, 0.7078], ["Sc", 0.5617, 0.2409, 0.3554], ["O", 0.6529, 0.9202, 0.2996], ["O", 0.7635, 0.6433, 0.2946], ["Sc", 0.0949, 0.601, 0.8105], ["Sc", 0.966, 0.8678, 0.6029], ["Sc", 0.84, 0.4251, 0.7236], ["Sc", 0.7429, 0.9187, 0.3757], ["O", 0.4333, 0.9775, 0.5055], ["Sc", 0.3318, 0.2531, 0.8228], ["O", 0.69, 0.5311, 0.8705], ["Sc", 0.4968, 0.4408, 0.5626], ["O", 0.1934, 0.8202, 0.6614], ["O", 0.5242, 0.1973, 0.4392], ["O", 0.4204, 0.4375, 0.836], ["O", 0.9351, 0.2544, 0.5475], ["Sc", 0.5766, 0.8897, 0.4857], ["O", 0.0013, 0.0558, 0.568], ["O", 0.6977, 0.0773, 0.4851], ["Sc", 0.1958, 0.9022, 0.821], ["O", 0.3442, 0.8268, 0.3106], ["O", 0.8699, 0.4819, 0.8085], ["O", 0.642, 0.4629, 0.7688], ["O", 0.3976, 0.7003, 0.4902], ["O", 0.5622, 0.8918, 0.4005], ["Sc", 0.9406, 0.7939, 0.3301], ["O", 0.2829, 0.454, 0.7245], ["O", 0.5253, 0.0705, 0.6927], ["Sc", 0.9935, 0.1387, 0.6433], ["O", 0.4829, 0.2183, 0.8294], ["Sc", 0.8453, 0.5866, 0.5603], ["O", 0.0849, 0.4388, 0.7857], ["O", 0.1134, 0.292, 0.3408], ["Sc", 0.0461, 0.8613, 0.4727], ["O", 0.9052, 0.941, 0.3387], ["O", 0.4724, 0.4145, 0.4724], ["O", 0.7466, 0.7379, 0.8028], ["Sc", 0.2984, 0.3433, 0.3272], ["Sc", 0.3544, 0.026, 0.4412], ["Sc", 0.7822, 0.2036, 0.415], ["O", 0.1681, 0.1382, 0.6495], ["O", 0.8356, 0.6395, 0.7196], ["O", 0.2382, 0.1973, 0.2644], ["O", 0.7605, 0.5516, 0.4817], ["Sc", 0.8018, 0.8145, 0.7203], ["O", 0.1013, 0.2415, 0.4634], ["O", 0.354, 0.0937, 0.6069], ["Sc", 0.381, 0.7127, 0.5805], ["O", 0.0051, 0.8995, 0.7003], ["Sc", 0.9065, 0.057, 0.4926], ["O", 0.2479, 0.7654, 0.7804], ["O", 0.009, 0.9948, 0.4511], ["O", 0.1307, 0.9208, 0.5547], ["Sc", 0.1129, 0.4449, 0.6991], ["O", 0.8952, 0.1786, 0.8266], ["Sc", 0.7484, 0.7122, 0.4663], ["Sc", 0.5989, 0.5193, 0.3377], ["O", 0.2785, 0.8805, 0.8852], ["O", 0.129, 0.9016, 0.3216], ["Sc", 0.8358, 0.6357, 0.8076], ["O", 0.6131, 0.6465, 0.3979], ["O", 0.5047, 0.821, 0.7019], ["O", 0.9993, 0.6006, 0.4794], ["O", 0.7063, 0.3702, 0.6641], ["O", 0.9689, 0.7017, 0.6204], ["O", 0.1481, 0.0511, 0.8116], ["O", 0.8002, 0.841, 0.635], ["O", 0.3099, 0.0008, 0.7521], ["O", 0.2521, 0.6093, 0.8592], ["Sc", 0.2878, 0.2713, 0.4564], ["O", 0.8871, 0.7724, 0.5293], ["Sc", 0.5972, 0.1534, 0.5139], ["Sc", 0.6217, 0.3812, 0.4671], ["O", 0.4942, 0.9411, 0.7967], ["O", 0.3125, 0.4348, 0.4078], ["Sc", 0.0384, 0.1432, 0.8144], ["Sc", 0.5128, 0.954, 0.3329], ["Sc", 0.1269, 0.3317, 0.5418], ["Sc", 0.8284, 0.2706, 0.6133], ["Sc", 0.2949, 0.9158, 0.5785], ["Sc", 0.6509, 0.505, 0.682], ["O", 0.5874, 0.6371, 0.5167], ["O", 0.6922, 0.4315, 0.38], ["Sc", 0.8985, 0.3379, 0.8452], ["Sc", 0.3644, 0.7958, 0.8543], ["O", 0.9016, 0.7438, 0.4133], ["O", 0.6423, 0.1519, 0.5961], ["O", 0.4462, 0.5899, 0.6119], ["O", 0.9875, 0.6493, 0.3382], ["Sc", 0.2025, 0.6698, 0.4706], ["Sc", 0.3552, 0.8732, 0.7087], ["O", 0.458, 0.6517, 0.7865], ["Sc", 0.0256, 0.7436, 0.7081], ["O", 0.6844, 0.5675, 0.5989], ["Sc", 0.1005, 0.6374, 0.6202], ["O", 0.0258, 0.7434, 0.802], ["O", 0.4134, 0.8799, 0.62], ["O", 0.9437, 0.3722, 0.4144], ["Sc", 0.4599, 0.5818, 0.4501], ["O", 0.5837, 0.8468, 0.5753], ["O", 0.0199, 0.4942, 0.8904], ["Sc", 0.532, 0.2246, 0.6315], ["O", 0.4429, 0.52, 0.2975], ["Sc", 0.1271, 0.4152, 0.4039], ["Sc", 0.9461, 0.4174, 0.5012], ["Sc", 0.1818, 0.7557, 0.3488], ["O", 0.1412, 0.4779, 0.4976], ["O", 0.6628, 0.155, 0.3486], ["O", 0.7553, 0.9492, 0.7488], ["Sc", 0.2765, 0.4782, 0.8163], ["O", 0.1211, 0.3263, 0.6337], ["Sc", 0.5872, 0.8453, 0.7845], ["O", 0.2208, 0.725, 0.5551], ["O", 0.7194, 0.2472, 0.7775], ["O", 0.5622, 0.311, 0.5505], ["O", 0.6076, 0.6454, 0.7031], ["O", 0.7552, 0.3171, 0.483], ["H", 0.4381, 0.5962, 0.2976], ["H", 0.792, 0.5966, 0.2715], ["H", 0.1533, 0.1715, 0.2522], ["H", 0.7022, 0.9498, 0.2649], ["H", 0.561, 0.7711, 0.8977], ["H", 0.6974, 0.5475, 0.9112], ["H", 0.6878, 0.213, 0.9069], ["H", 0.1045, 0.514, 0.9014]]}, "definitions": "The barrier for holes is the channel's valence edge less the insulator's, and that for electrons is the insulator's conduction edge less the channel's. By our own rule, the glass's valence edge passes over one filled level for every 20 anions, which in oxides usually puts it 0.2 to 0.7 eV under the highest, and with nitrogen can put it further. Its conduction edge passes over up to as many empty levels that are spread over fewer than ten atoms.", "run_times": ["r²SCAN and HSE06 on the channel in our DFT code, 2 runs (3 to 12 atoms): 17 to 235 s each on 16 vCPUs (AMD EPYC, Intel Xeon).", "melt, quench and vibrations of the glass with PET-MAD, 6 runs (105 atoms): 959 to 2,937 s each on 4 vCPUs (AMD EPYC, Intel Xeon).", "r²SCAN relaxation of the glass in our DFT code, 6 runs (105 atoms): 75 to 466 s each on 16 vCPUs (AMD EPYC, Intel Xeon).", "levels of the glass in our DFT code, once with HSE06 and twice with dielectric-dependent PBE0, 6 runs (105 atoms): 253 to 497 s each on 16 vCPUs (AMD EPYC).", "melt and quench of the film with PET-MAD, 16 runs (157 atoms): 1,163 to 3,237 s each on 4 vCPUs (AMD EPYC, Intel Xeon).", "relaxation of the sheet on the film with PET-MAD and D3, 16 runs (193 atoms): 324 to 1,124 s each on 4 vCPUs (AMD EPYC, Intel Xeon).", "r²SCAN+rVV10 relaxation of the stack in our DFT code, 16 runs (193 atoms): 97 to 194 s each on 16 vCPUs (AMD EPYC)."]}